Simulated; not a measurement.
{"formula": "ZrPdAu2", "space_group": "Pmmn", "property": "optical response and colour of a metal", "method": {"name": "r²SCAN", "program": "dft", "known_error": "In our tests on 21 metals, its reflectance near 633 nm missed the measured one by 4 percentage points in the median, but by 19 to 28 in copper, TiN and AuAl₂, and in an earlier test by 38 in VN."}, "notes": ["The spectrum is that of independent particles, without local fields or spin–orbit coupling. The free electrons' damping isn't calculated, but taken as 0.1 eV. The transitions between bands are smeared by 0.1 eV, and their lifetimes, which would smooth peaks and dips, are left out.", "A reflectance is a flat surface's at normal incidence, and the colour is that of its mirror reflection in daylight. They and ε are means over polarisations. The film is free-standing and has that mean ε, and the sunlight is AM1.5G. The sphere is far smaller than the wavelength, and a value for a range is a mean over photon energy. The dip is the lowest clear local minimum from 390 to 750 nm, and its place is only rough.", "r²SCAN puts the filled d bands of Au too high, so any transitions from them begin too low, in a true metal by some tenths of an eV.", "The lowest plasmon is taken as the first energy at which ε₁ rises through zero with an ε₂ under 2, or under 5 if that zero is sharp. The strongest peak of energy loss can lie far higher. Over 8 eV ε₁ often grazes zero, so the plasmon can be many eV wide, and another zero could have counted. Its energy hasn't been tested against measurement."], "structure": {"origin_choice": 2, "cell": {"a": 4.838, "b": 5.743, "c": 5.036}, "sites": [["Zr", "2a", 0.25, 0.25, 0.1484], ["Pd", "2b", 0.25, 0.75, 0.1525], ["Au", "4e", 0.25, 0.5037, 0.6592]], "relaxed_in": "r²SCAN", "starting_structure": "a calculated one from the Open Quantum Materials Database"}, "values": {"unscreened_plasma_energy_of_free_electrons_eV": 4.14, "least_unscreened_plasma_energy_over_polarisations_eV": 3.22, "polarisation_of_plasmon_and_onset": "along b", "lowest_plasmon_eV": 10.68, "interband_onset_eV": null, "reflectance_percent": {"450 nm": 49, "550 nm": 45, "633 nm": 48, "650 nm": 49}, "permittivity_at_633_nm": {"ε1": 4.8, "ε2": 14}, "dip_in_reflectance": {"wavelength_nm": 560, "reflectance_percent": 44}, "interband_ε2": {"0.5 eV": 58, "0.75 eV": 28, "1 eV": 22, "1.25 eV": 23, "1.5 eV": 17, "2 eV": 13, "3 eV": 18, "5 eV": 11}, "colour_CIELAB": {"L*": 73, "a*": 2, "b*": -3, "C*": 4}, "sunlight_absorbed_by_an_opaque_piece_percent": 46, "daylight_through_a_10_nm_film_percent": 30, "width_of_hyperbolic_range_eV": 0.0, "absorption_of_a_small_sphere_in_water_um2_per_um3": {"400 to 700 nm": 12, "700 to 1350 nm": 6.1}, "mean_interband_ε2_from_800_to_2500_nm": 27}, "ground_state": {"method": "r²SCAN", "program": "dft", "energy_above_hull_meV_per_atom": 0, "magnetic_order": "none"}, "notes_on_the_results": {"notes": ["The free electrons' plasma energy is 4.14 eV (3.6 along a, 5.3 along b and 3.2 along c). The plasmon is given for light polarised along b, where the crystal conducts best. That polarisation's ε₁ first rises through zero at 2.31 eV, but with an ε₂ of 12 that is too damped to count as a plasmon. The lowest zero that is sharp, or has little loss, is the plasmon at 10.68 eV.", "Up to 8 eV, the mean ε₂ of the transitions between bands has local peaks of 19 at 2.7 eV and 17 at 4.2 eV. For light polarised along b, the ε₂ of the transitions between bands is already over 1 at 0.3 eV, the lowest energy that is looked at, so no onset is given. A clear window, in which it stays under 1 just above the plasmon, is looked for only where the plasmon lies under 5 eV.", "At 633 nm, by axis, ε is 8.9 + 9.9i along a, −6.8 + 12i along b and 12 + 19i along c. Depending on the polarisation, it reflects 36% along a, 60% along b and 48% along c, a contrast of 23 points by the unrounded values.", "The absorption of a small sphere of it in water has no strong, clear peak between 0.5 and 5 eV, but rises to 49 μm² per μm³ by 5 eV. The sphere's plasmon needs ε₁ near −3.5 and a small ε₂.", "From 0.71 eV to 2.30 eV, ε₁ is negative for one polarisation and positive for another, and that is the widest of several such stretches. But to count as hyperbolic it has to be larger in size than ε₂ in both, and no such range is 0.05 eV wide. Within that stretch it comes nearest at 1.64 eV, where ε is 3.3 + 12i along a, −13 + 19i along b and 13 + 12i along c."]}, "run_times": {"this_property": ["r²SCAN single point with independent-particle optics (8 atoms, 420 k-points, 210-point k-mesh for the optics, 132 bands, k·p interpolation between the k-points): 97 s on 4 vCPUs (AMD EPYC)."]}}